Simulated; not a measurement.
{"material": "amorphous Y₀.₆Hf₀.₄O₁.₇ on Ge", "family": "amorphous insulators on silicon, germanium and other cubic channels", "design": {"channel": "Ge", "host": "Y", "guest": "Hf", "share": 0.4, "nitrogen": 0}, "what": "one periodic stack of amorphous Y₀.₆Hf₀.₄O₁.₇ and Ge(001), with two interfaces", "formula": "Hf17Y26Ge88O89", "method": "A stack is periodic, with two abrupt interfaces on Ge(001), and has no native oxide, interlayer, hydrogen or fixed charge. The insulator has just enough extra anions to take the electrons of the faces' cut bonds. The insulator was melted and quenched between the faces by the learned potential PET-MAD, with every mass set to 25 u, under restraints that keep the channel whole, its back bonds free of anions, the anions apart and the film unpolarised. Then r²SCAN relaxed it for up to about eight steps at one k-point, with the channel's inner planes held, and lined up the two sides by the potentials at their atoms. The insulator's edges are medians over 6 cells of the glass alone, which PET-MAD quenched and r²SCAN relaxed. They are from PBE0 with 1/ε∞ of exact exchange, in one snapshot of PET-MAD's zero-point and 300 K vibrations. The channel's edges are HSE06's at r²SCAN's lattice, with the valence edge raised as spin–orbit coupling raises r²SCAN's. The code is our DFT code, but for the channel's lattice and spin–orbit shift and the glass's ε∞, which are VASP's.", "check_against_measurements": {"summary": "This method failed its check, against internal photoemission from one group on 12 channels and photoemission from seven groups on silicon. Between channels, a change in the insulator's conduction edge over the channel's valence edge was 0.68 eV off (root mean square), where 0.5 was allowed and predicting no change gives 0.70. A change of insulator was 0.69 eV off for electrons, against 0.64, and 0.87 for holes, against 0.92. Without silica, both were about twice as far off as predicting no change. Against internal photoemission, the conduction edges of insulators other than silica lay 0.5 eV too low on silicon, on average, and 0.5 eV too high on germanium. Barriers for holes were 0.7 eV too high on average, and Al₂O₃'s and HfO₂'s on silicon 0.9 to 2.3 eV too high. Nine of the alloy channels weren't compared, SiGe among them. The channel's gap, which the barrier for electrons subtracts, is unchecked, as are the density, the permittivity and the bonds.", "properties": {}}, "caveats": ["The potential feels no long-range field, and it sets where the ions near the interface end up, and so the interface's dipole. Melting eight pairs again in r²SCAN moved their mean barriers by up to 0.7 eV, and the standard errors leave that out.", "A stack has a gap if r²SCAN gives it over 0.3 eV at its one k-point. The others are averaged in, and the mean is unsound if they are the majority.", "By our own rule, a cell is partly crystallised if its cations' strongest Bragg peak is over half a perfect crystal's. Glassy ones have 0.15 to 0.4 of it, and some lie between.", "The hybrid's gaps of these glasses can miss those of real films by about 2 eV either way. Silica's is 9.9 eV against a measured 8.9 (Afanas'ev and Stesmans, 2000)."], "this_stack": {"electron_barrier_ev": 2.611, "hole_barrier_ev": 2.769, "r2scan_gap_at_one_k_point_ev": 0.932}, "mean_of_all_stacks": {"electron_barrier_ev": 2.687, "hole_barrier_ev": 2.691, "percent_with_a_gap": 90.0}, "partly_crystallised": false, "strongest_bragg_peak_of_the_cations": 0.285, "mean_atom_of_the_channel_faces": {"bonds_to_insulator_anions": 2.062, "bonds_to_insulator_cations": 0.062, "bonds_along_the_face": 0.0, "share_with_under_four_bonds": 0.0}, "largest_force_left_ev_angstrom": 0.21, "quench_ps": 13.8, "structure_from_learned_potential": {"lattice_angstrom": [[11.361, 0.0, 0.0], [0.0, 11.361, 0.0], [0.0, 0.0, 30.446]], "sites_fractional": [["Ge", 0.0166, 0.9944, 0.4596], ["Ge", 0.2075, 0.2336, 0.4699], ["Ge", 0.0394, 0.5289, 0.4768], ["Ge", 0.2378, 0.7572, 0.4645], ["Ge", 0.5042, 0.0124, 0.4638], ["Ge", 0.7429, 0.2131, 0.4665], ["Ge", 0.51, 0.5108, 0.4573], ["Ge", 0.7216, 0.7209, 0.4687], ["Ge", 0.1198, 0.3838, 0.4224], ["Ge", 0.3637, 0.1333, 0.4221], ["Ge", 0.1293, 0.8714, 0.4119], ["Ge", 0.3696, 0.6307, 0.4187], ["Ge", 0.6377, 0.3691, 0.4212], ["Ge", 0.8783, 0.1155, 0.417], ["Ge", 0.623, 0.8699, 0.4205], ["Ge", 0.878, 0.6161, 0.4271], ["Ge", 0.9988, 0.253, 0.3741], ["Ge", 0.254, 0.0045, 0.3719], ["Ge", 0.9927, 0.7435, 0.3742], ["Ge", 0.2491, 0.4995, 0.3737], ["Ge", 0.4998, 0.2518, 0.3753], ["Ge", 0.7475, 0.9951, 0.3728], ["Ge", 0.4977, 0.7513, 0.3729], ["Ge", 0.7563, 0.4985, 0.375], ["Ge", 0.125, 0.125, 0.3265], ["Ge", 0.375, 0.375, 0.3265], ["Ge", 0.125, 0.625, 0.3265], ["Ge", 0.375, 0.875, 0.3265], ["Ge", 0.625, 0.125, 0.3265], ["Ge", 0.875, 0.375, 0.3265], ["Ge", 0.625, 0.625, 0.3265], ["Ge", 0.875, 0.875, 0.3265], ["Ge", 0.0, 0.0, 0.2799], ["Ge", 0.25, 0.25, 0.2799], ["Ge", 0.0, 0.5, 0.2799], ["Ge", 0.25, 0.75, 0.2799], ["Ge", 0.5, 0.0, 0.2799], ["Ge", 0.75, 0.25, 0.2799], ["Ge", 0.5, 0.5, 0.2799], ["Ge", 0.75, 0.75, 0.2799], ["Ge", 0.125, 0.375, 0.2332], ["Ge", 0.375, 0.125, 0.2332], ["Ge", 0.125, 0.875, 0.2332], ["Ge", 0.375, 0.625, 0.2332], ["Ge", 0.625, 0.375, 0.2332], ["Ge", 0.875, 0.125, 0.2332], ["Ge", 0.625, 0.875, 0.2332], ["Ge", 0.875, 0.625, 0.2332], ["Ge", 0.0, 0.25, 0.1866], ["Ge", 0.25, 0.0, 0.1866], ["Ge", 0.0, 0.75, 0.1866], ["Ge", 0.25, 0.5, 0.1866], ["Ge", 0.5, 0.25, 0.1866], ["Ge", 0.75, 0.0, 0.1866], ["Ge", 0.5, 0.75, 0.1866], ["Ge", 0.75, 0.5, 0.1866], ["Ge", 0.125, 0.125, 0.1399], ["Ge", 0.375, 0.375, 0.1399], ["Ge", 0.125, 0.625, 0.1399], ["Ge", 0.375, 0.875, 0.1399], ["Ge", 0.625, 0.125, 0.1399], ["Ge", 0.875, 0.375, 0.1399], ["Ge", 0.625, 0.625, 0.1399], ["Ge", 0.875, 0.875, 0.1399], ["Ge", 0.0123, 0.9914, 0.0895], ["Ge", 0.2546, 0.2502, 0.0916], ["Ge", 0.0032, 0.4986, 0.0913], ["Ge", 0.2571, 0.7425, 0.092], ["Ge", 0.5084, 0.9952, 0.0938], ["Ge", 0.7608, 0.2413, 0.0943], ["Ge", 0.5044, 0.4965, 0.0898], ["Ge", 0.7554, 0.7453, 0.0905], ["Ge", 0.1422, 0.3858, 0.0439], ["Ge", 0.3869, 0.122, 0.0485], ["Ge", 0.1376, 0.8576, 0.0409], ["Ge", 0.3884, 0.6314, 0.0413], ["Ge", 0.6333, 0.3565, 0.0477], ["Ge", 0.8966, 0.1315, 0.0451], ["Ge", 0.6388, 0.8794, 0.0448], ["Ge", 0.8739, 0.6132, 0.0415], ["Ge", 0.0064, 0.2778, 0.9968], ["Ge", 0.2852, 0.9845, 0.001], ["Ge", 0.0172, 0.7148, 0.9927], ["Ge", 0.2475, 0.5262, 0.9913], ["Ge", 0.5345, 0.2137, 0.9988], ["Ge", 0.7642, 0.0195, 0.9984], ["Ge", 0.4942, 0.7866, 0.9927], ["Ge", 0.7658, 0.4533, 0.9968], ["Hf", 0.835, 0.4504, 0.7215], ["O", 0.3126, 0.0616, 0.6173], ["Y", 0.7528, 0.1238, 0.9011], ["O", 0.3094, 0.4997, 0.938], ["Hf", 0.2972, 0.1385, 0.7424], ["O", 0.434, 0.9427, 0.978], ["O", 0.6087, 0.7764, 0.7758], ["O", 0.1194, 0.6654, 0.4885], ["O", 0.9722, 0.7901, 0.8358], ["O", 0.9732, 0.0841, 0.6666], ["O", 0.299, 0.3724, 0.5997], ["Y", 0.2528, 0.9106, 0.8421], ["O", 0.7903, 0.0974, 0.5992], ["Hf", 0.1274, 0.375, 0.5786], ["O", 0.0343, 0.0211, 0.7729], ["O", 0.5867, 0.4097, 0.5869], ["O", 0.4566, 0.5776, 0.6621], ["O", 0.1288, 0.2891, 0.8609], ["Y", 0.7368, 0.7577, 0.722], ["O", 0.6712, 0.4736, 0.9508], ["O", 0.1211, 0.0277, 0.8713], ["Y", 0.8818, 0.1033, 0.733], ["O", 0.8516, 0.1975, 0.7934], ["O", 0.5922, 0.628, 0.485], ["Y", 0.9802, 0.9066, 0.9001], ["O", 0.5592, 0.9041, 0.6885], ["Hf", 0.8861, 0.6201, 0.8294], ["O", 0.3446, 0.0237, 0.7937], ["O", 0.3355, 0.3687, 0.7037], ["O", 0.7253, 0.7092, 0.8481], ["O", 0.3842, 0.7546, 0.9476], ["O", 0.1724, 0.811, 0.7812], ["O", 0.6906, 0.3285, 0.7536], ["O", 0.3818, 0.032, 0.8824], ["O", 0.8643, 0.0129, 0.8593], ["O", 0.5353, 0.0708, 0.6264], ["O", 0.2605, 0.832, 0.6482], ["O", 0.1119, 0.1071, 0.4853], ["O", 0.4308, 0.4206, 0.4928], ["Hf", 0.3383, 0.6635, 0.6204], ["O", 0.1123, 0.9844, 0.578], ["O", 0.3723, 0.718, 0.7468], ["O", 0.7987, 0.1961, 0.5195], ["O", 0.8563, 0.547, 0.8896], ["Y", 0.7199, 0.9023, 0.8226], ["O", 0.3128, 0.9591, 0.7101], ["O", 0.7879, 0.4126, 0.654], ["O", 0.8219, 0.921, 0.7585], ["O", 0.9877, 0.5247, 0.7097], ["Y", 0.5429, 0.6131, 0.8173], ["O", 0.5496, 0.3507, 0.6719], ["O", 0.3416, 0.5453, 0.8399], ["O", 0.4212, 0.5882, 0.5677], ["Hf", 0.6932, 0.0011, 0.6489], ["O", 0.3785, 0.271, 0.8687], ["O", 0.6255, 0.4486, 0.8396], ["O", 0.4671, 0.2648, 0.9516], ["O", 0.6586, 0.1275, 0.9739], ["Y", 0.5208, 0.3895, 0.8991], ["O", 0.4516, 0.1558, 0.71], ["O", 0.1837, 0.6433, 0.5919], ["Y", 0.3952, 0.2369, 0.6459], ["O", 0.5818, 0.0262, 0.7971], ["Y", 0.1025, 0.7942, 0.5546], ["Hf", 0.4369, 0.3948, 0.5577], ["Hf", 0.4196, 0.9395, 0.6474], ["Hf", 0.5257, 0.3169, 0.7348], ["O", 0.6187, 0.1165, 0.4784], ["O", 0.7447, 0.7602, 0.5229], ["O", 0.8397, 0.4717, 0.7923], ["Y", 0.1366, 0.0148, 0.6517], ["O", 0.2587, 0.8486, 0.5106], ["O", 0.8462, 0.0023, 0.9489], ["Y", 0.123, 0.3655, 0.7115], ["Y", 0.2936, 0.0666, 0.5475], ["O", 0.4662, 0.9849, 0.5195], ["O", 0.6229, 0.9805, 0.8833], ["O", 0.7866, 0.8545, 0.6616], ["O", 0.2054, 0.0369, 0.957], ["O", 0.6049, 0.7933, 0.9483], ["O", 0.0797, 0.2665, 0.9459], ["O", 0.8638, 0.2795, 0.8729], ["Y", 0.9911, 0.4076, 0.8979], ["Hf", 0.6305, 0.4962, 0.6435], ["O", 0.2194, 0.498, 0.761], ["O", 0.9644, 0.9267, 0.5079], ["Y", 0.6148, 0.0984, 0.5573], ["Hf", 0.4777, 0.13, 0.8356], ["Y", 0.2338, 0.1766, 0.9097], ["O", 0.0572, 0.8104, 0.7058], ["O", 0.234, 0.2612, 0.5261], ["Hf", 0.9889, 0.8483, 0.7699], ["O", 0.4518, 0.2126, 0.5609], ["O", 0.6597, 0.9126, 0.5836], ["Hf", 0.3645, 0.5405, 0.7199], ["O", 0.7098, 0.5749, 0.7021], ["O", 0.0224, 0.2382, 0.5861], ["Y", 0.704, 0.6422, 0.9155], ["O", 0.212, 0.1771, 0.6845], ["O", 0.4923, 0.4852, 0.7598], ["O", 0.9728, 0.7371, 0.6011], ["O", 0.5214, 0.5923, 0.8932], ["Y", 0.9459, 0.0872, 0.5546], ["O", 0.0795, 0.4317, 0.6365], ["O", 0.6619, 0.6431, 0.6045], ["O", 0.9349, 0.2966, 0.7113], ["Y", 0.4808, 0.9071, 0.7555], ["Y", 0.1801, 0.6332, 0.8127], ["Y", 0.053, 0.6235, 0.6516], ["O", 0.8915, 0.3751, 0.9726], ["Hf", 0.4864, 0.9002, 0.9093], ["Y", 0.0111, 0.1518, 0.8282], ["O", 0.2328, 0.6293, 0.6816], ["Y", 0.5536, 0.7294, 0.5548], ["O", 0.9439, 0.7624, 0.9456], ["O", 0.4363, 0.8, 0.8589], ["O", 0.1719, 0.2443, 0.7707], ["Y", 0.8749, 0.242, 0.6429], ["Y", 0.2695, 0.3603, 0.8173], ["O", 0.119, 0.6051, 0.9713], ["Hf", 0.2319, 0.7932, 0.7149], ["O", 0.4366, 0.8096, 0.6029], ["O", 0.2124, 0.7386, 0.8732], ["O", 0.4161, 0.2436, 0.7855], ["O", 0.7413, 0.1328, 0.6854], ["Hf", 0.3477, 0.6443, 0.8989], ["O", 0.0435, 0.5317, 0.84], ["O", 0.6214, 0.2238, 0.8582], ["O", 0.0469, 0.4618, 0.5285], ["Hf", 0.7512, 0.3307, 0.8188], ["O", 0.8828, 0.6972, 0.7654], ["Y", 0.7929, 0.7765, 0.596]]}, "structure_after_r2scan": {"lattice_angstrom": [[11.361, 0.0, 0.0], [0.0, 11.361, 0.0], [0.0, 0.0, 30.446]], "sites_fractional": [["Ge", 0.0124, 0.9981, 0.4593], ["Ge", 0.202, 0.2354, 0.4692], ["Ge", 0.0191, 0.5211, 0.4738], ["Ge", 0.2215, 0.7492, 0.4671], ["Ge", 0.498, 0.0129, 0.4637], ["Ge", 0.7335, 0.2084, 0.4669], ["Ge", 0.5007, 0.5012, 0.4572], ["Ge", 0.7034, 0.7175, 0.471], ["Ge", 0.1118, 0.3811, 0.421], ["Ge", 0.3616, 0.1354, 0.4226], ["Ge", 0.125, 0.8708, 0.413], ["Ge", 0.3625, 0.627, 0.4203], ["Ge", 0.6336, 0.3665, 0.4214], ["Ge", 0.8715, 0.1159, 0.417], ["Ge", 0.6155, 0.8685, 0.4215], ["Ge", 0.8638, 0.6186, 0.4277], ["Ge", 0.9944, 0.2494, 0.373], ["Ge", 0.2524, 0.0032, 0.3722], ["Ge", 0.9896, 0.7418, 0.3741], ["Ge", 0.2453, 0.497, 0.3732], ["Ge", 0.4983, 0.2501, 0.3746], ["Ge", 0.7443, 0.9911, 0.3726], ["Ge", 0.4928, 0.7479, 0.3731], ["Ge", 0.7519, 0.4961, 0.3744], ["Ge", 0.125, 0.125, 0.3265], ["Ge", 0.375, 0.375, 0.3265], ["Ge", 0.125, 0.625, 0.3265], ["Ge", 0.375, 0.875, 0.3265], ["Ge", 0.625, 0.125, 0.3265], ["Ge", 0.875, 0.375, 0.3265], ["Ge", 0.625, 0.625, 0.3265], ["Ge", 0.875, 0.875, 0.3265], ["Ge", 0.0, 0.0, 0.2799], ["Ge", 0.25, 0.25, 0.2799], ["Ge", 0.0, 0.5, 0.2799], ["Ge", 0.25, 0.75, 0.2799], ["Ge", 0.5, 0.0, 0.2799], ["Ge", 0.75, 0.25, 0.2799], ["Ge", 0.5, 0.5, 0.2799], ["Ge", 0.75, 0.75, 0.2799], ["Ge", 0.125, 0.375, 0.2332], ["Ge", 0.375, 0.125, 0.2332], ["Ge", 0.125, 0.875, 0.2332], ["Ge", 0.375, 0.625, 0.2332], ["Ge", 0.625, 0.375, 0.2332], ["Ge", 0.875, 0.125, 0.2332], ["Ge", 0.625, 0.875, 0.2332], ["Ge", 0.875, 0.625, 0.2332], ["Ge", 0.0, 0.25, 0.1866], ["Ge", 0.25, 0.0, 0.1866], ["Ge", 0.0, 0.75, 0.1866], ["Ge", 0.25, 0.5, 0.1866], ["Ge", 0.5, 0.25, 0.1866], ["Ge", 0.75, 0.0, 0.1866], ["Ge", 0.5, 0.75, 0.1866], ["Ge", 0.75, 0.5, 0.1866], ["Ge", 0.125, 0.125, 0.1399], ["Ge", 0.375, 0.375, 0.1399], ["Ge", 0.125, 0.625, 0.1399], ["Ge", 0.375, 0.875, 0.1399], ["Ge", 0.625, 0.125, 0.1399], ["Ge", 0.875, 0.375, 0.1399], ["Ge", 0.625, 0.625, 0.1399], ["Ge", 0.875, 0.875, 0.1399], ["Ge", 0.0065, 0.9973, 0.091], ["Ge", 0.2512, 0.2524, 0.0924], ["Ge", 0.0035, 0.499, 0.0942], ["Ge", 0.2545, 0.7447, 0.0925], ["Ge", 0.5066, 0.9984, 0.0932], ["Ge", 0.7558, 0.2424, 0.0947], ["Ge", 0.5, 0.5, 0.0912], ["Ge", 0.7483, 0.7515, 0.0924], ["Ge", 0.1264, 0.3783, 0.0447], ["Ge", 0.3888, 0.1343, 0.0489], ["Ge", 0.1349, 0.8691, 0.0447], ["Ge", 0.3782, 0.6266, 0.0408], ["Ge", 0.6326, 0.3688, 0.0502], ["Ge", 0.8822, 0.1269, 0.0444], ["Ge", 0.6211, 0.8694, 0.0427], ["Ge", 0.8812, 0.6272, 0.0497], ["Ge", 0.9768, 0.284, 0.9982], ["Ge", 0.2754, 0.999, 0.0065], ["Ge", 0.016, 0.73, 0.0002], ["Ge", 0.2263, 0.5219, 0.9958], ["Ge", 0.534, 0.2351, 0.9989], ["Ge", 0.7425, 0.012, 0.0009], ["Ge", 0.467, 0.7824, 0.9893], ["Ge", 0.766, 0.4875, 0.0082], ["Hf", 0.7854, 0.4413, 0.7205], ["O", 0.2704, 0.0382, 0.6157], ["Y", 0.675, 0.1249, 0.9041], ["O", 0.2678, 0.4833, 0.9413], ["Hf", 0.2477, 0.1248, 0.7405], ["O", 0.4025, 0.9349, 0.9771], ["O", 0.559, 0.7614, 0.7762], ["O", 0.1002, 0.6561, 0.4874], ["O", 0.9439, 0.7776, 0.8343], ["O", 0.933, 0.0793, 0.6652], ["O", 0.2541, 0.367, 0.6018], ["Y", 0.158, 0.9067, 0.8358], ["O", 0.7449, 0.093, 0.5981], ["Hf", 0.0887, 0.3646, 0.5748], ["O", 0.9897, 0.0025, 0.7843], ["O", 0.5337, 0.3901, 0.5872], ["O", 0.4058, 0.5641, 0.6613], ["O", 0.0606, 0.2712, 0.8587], ["Y", 0.6833, 0.748, 0.721], ["O", 0.6709, 0.5562, 0.9728], ["O", 0.0429, 0.0106, 0.8801], ["Y", 0.8447, 0.0974, 0.7318], ["O", 0.7988, 0.1935, 0.791], ["O", 0.5769, 0.6201, 0.4863], ["Y", 0.9011, 0.8858, 0.899], ["O", 0.5159, 0.8872, 0.6895], ["Hf", 0.8415, 0.613, 0.8285], ["O", 0.2832, 0.0072, 0.7926], ["O", 0.2857, 0.3529, 0.7034], ["O", 0.7037, 0.7255, 0.8507], ["O", 0.3429, 0.7438, 0.9476], ["O", 0.1192, 0.7874, 0.7765], ["O", 0.6351, 0.3239, 0.7534], ["O", 0.3017, 0.9993, 0.8793], ["O", 0.7868, 0.0091, 0.8602], ["O", 0.4913, 0.058, 0.6291], ["O", 0.2185, 0.8093, 0.6455], ["O", 0.1226, 0.0982, 0.4868], ["O", 0.4226, 0.4068, 0.4915], ["Hf", 0.294, 0.6448, 0.6174], ["O", 0.0709, 0.9622, 0.5777], ["O", 0.3197, 0.6997, 0.7475], ["O", 0.8098, 0.2055, 0.5158], ["O", 0.802, 0.5344, 0.8868], ["Y", 0.662, 0.9016, 0.8201], ["O", 0.2682, 0.9387, 0.7077], ["O", 0.7375, 0.399, 0.6535], ["O", 0.7738, 0.9153, 0.7582], ["O", 0.9368, 0.5165, 0.7068], ["Y", 0.4801, 0.6055, 0.8132], ["O", 0.4985, 0.3386, 0.6723], ["O", 0.2915, 0.5169, 0.8436], ["O", 0.3782, 0.5746, 0.5643], ["Hf", 0.651, 0.9911, 0.6503], ["O", 0.3112, 0.2407, 0.8701], ["O", 0.5806, 0.4555, 0.8396], ["O", 0.5138, 0.2788, 0.9443], ["O", 0.639, 0.1244, 0.9818], ["Y", 0.4515, 0.3716, 0.8872], ["O", 0.4031, 0.1421, 0.7098], ["O", 0.1378, 0.6183, 0.5899], ["Y", 0.3475, 0.2197, 0.6438], ["O", 0.5187, 0.0109, 0.7941], ["Y", 0.0599, 0.7777, 0.5526], ["Hf", 0.3873, 0.3791, 0.5551], ["Hf", 0.377, 0.9202, 0.6465], ["Hf", 0.4706, 0.3022, 0.7346], ["O", 0.6116, 0.1122, 0.4849], ["O", 0.7169, 0.7596, 0.5254], ["O", 0.7925, 0.4634, 0.7913], ["Y", 0.0915, 0.9954, 0.6502], ["O", 0.2324, 0.8344, 0.5161], ["O", 0.7906, 0.9927, 0.9465], ["Y", 0.0752, 0.3515, 0.7091], ["Y", 0.2564, 0.0336, 0.5448], ["O", 0.4418, 0.9733, 0.5166], ["O", 0.5375, 0.9971, 0.8807], ["O", 0.7459, 0.8453, 0.663], ["O", 0.1942, 0.0808, 0.9702], ["O", 0.5621, 0.7939, 0.9415], ["O", 0.0272, 0.261, 0.9446], ["O", 0.7971, 0.269, 0.8746], ["Y", 0.9337, 0.3958, 0.8968], ["Hf", 0.58, 0.4797, 0.6426], ["O", 0.168, 0.4815, 0.7612], ["O", 0.9468, 0.9257, 0.5041], ["Y", 0.5663, 0.0864, 0.561], ["Hf", 0.415, 0.1043, 0.8354], ["Y", 0.1633, 0.1529, 0.908], ["O", 0.0147, 0.8323, 0.7032], ["O", 0.2133, 0.2882, 0.5235], ["Hf", 0.9385, 0.8362, 0.767], ["O", 0.4017, 0.194, 0.5627], ["O", 0.6167, 0.9012, 0.5869], ["Hf", 0.3113, 0.5237, 0.7185], ["O", 0.6599, 0.5651, 0.7011], ["O", 0.9973, 0.2187, 0.5822], ["Y", 0.6424, 0.6275, 0.9099], ["O", 0.1686, 0.1595, 0.6817], ["O", 0.4366, 0.4722, 0.7598], ["O", 0.9301, 0.7256, 0.5999], ["O", 0.4667, 0.5645, 0.8988], ["Y", 0.9069, 0.0725, 0.5546], ["O", 0.0198, 0.4072, 0.6329], ["O", 0.6167, 0.6276, 0.6034], ["O", 0.8872, 0.2882, 0.7105], ["Y", 0.4231, 0.8859, 0.7547], ["Y", 0.1369, 0.6193, 0.8125], ["Y", 0.0039, 0.5967, 0.6457], ["O", 0.8704, 0.3946, 0.9776], ["Hf", 0.4214, 0.8823, 0.9054], ["Y", 0.9307, 0.1358, 0.8351], ["O", 0.177, 0.6105, 0.6807], ["Y", 0.5136, 0.7171, 0.553], ["O", 0.9442, 0.7822, 0.9544], ["O", 0.4146, 0.7627, 0.8581], ["O", 0.1196, 0.2307, 0.7656], ["Y", 0.8401, 0.2372, 0.6404], ["Y", 0.2038, 0.3391, 0.8157], ["O", 0.1103, 0.6179, 0.9783], ["Hf", 0.1805, 0.7753, 0.7114], ["O", 0.3964, 0.7914, 0.602], ["O", 0.1836, 0.7341, 0.8689], ["O", 0.358, 0.2293, 0.7857], ["O", 0.7036, 0.1228, 0.6858], ["Hf", 0.3011, 0.6275, 0.9008], ["O", 0.9979, 0.5239, 0.8419], ["O", 0.5568, 0.2207, 0.8499], ["O", 0.0078, 0.4561, 0.5257], ["Hf", 0.6945, 0.3251, 0.817], ["O", 0.8337, 0.6894, 0.7643], ["Y", 0.7486, 0.763, 0.5983]]}, "definitions": "The barrier for holes is the channel's valence edge less the insulator's, and that for electrons is the insulator's conduction edge less the channel's. By our own rule, the glass's valence edge passes over one filled level for every 20 anions, which in oxides usually puts it 0.2 to 0.7 eV under the highest, and with nitrogen can put it further. Its conduction edge passes over up to as many empty levels that are spread over fewer than ten atoms.", "run_times": ["r²SCAN and HSE06 on the channel's crystal in our DFT code (8 atoms): 44 s on 16 vCPUs (Intel Xeon).", "melt, quench and vibrations of the glass with PET-MAD, 6 runs (100 atoms): 817 to 2,435 s each on 4 vCPUs (AMD EPYC, Intel Xeon).", "r²SCAN relaxation of the glass in our DFT code, 6 runs (100 atoms): 162 to 617 s each on 16 vCPUs (AMD EPYC, Intel Xeon).", "levels of the glass in our DFT code, once with HSE06 and twice with dielectric-dependent PBE0, 6 runs (100 atoms): 438 to 1,400 s each on 16 vCPUs (AMD EPYC, Intel Xeon).", "melt and quench of the insulator on the channel with PET-MAD, 10 runs (220 atoms): 492 to 1,293 s each on 16 vCPUs (AMD EPYC, Intel Xeon).", "r²SCAN relaxation of the stack in our DFT code, 10 runs (220 atoms): 246 to 796 s each on 16 vCPUs (AMD EPYC, Intel Xeon)."]}